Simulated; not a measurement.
{"material": "amorphous Zr₀.₇Ta₀.₃O₂.₁₅ on Si₃Ge", "family": "amorphous insulators on silicon, germanium and other cubic channels", "design": {"channel": "Si3Ge", "host": "Zr", "guest": "Ta", "share": 0.3, "nitrogen": 0}, "what": "one periodic stack of amorphous Zr₀.₇Ta₀.₃O₂.₁₅ and Si₃Ge(001), with two interfaces", "formula": "Ta10Zr24Ge24O89Si64", "method": "A stack is periodic, with two abrupt interfaces on Si₃Ge(001), and has no native oxide, interlayer, hydrogen or fixed charge. The insulator has just enough extra anions to take the electrons of the faces' cut bonds. The channel is an unstrained, ordered cell of eight atoms, and not a random alloy. The insulator was melted and quenched between the faces by the learned potential PET-MAD, with every mass set to 25 u, under restraints that keep the channel whole, its back bonds free of anions, the anions apart and the film unpolarised. Then r²SCAN relaxed it for up to about eight steps at one k-point, with the channel's inner planes held, and lined up the two sides by the potentials at their atoms. The insulator's edges are medians over 6 cells of the glass alone, which PET-MAD quenched and r²SCAN relaxed. They are from PBE0 with 1/ε∞ of exact exchange, in one snapshot of PET-MAD's zero-point and 300 K vibrations. The channel's edges are HSE06's at r²SCAN's lattice, with the valence edge raised as spin–orbit coupling raises r²SCAN's. The code is our DFT code, but for the channel's lattice and spin–orbit shift and the glass's ε∞, which are VASP's.", "check_against_measurements": {"summary": "This method failed its check, against internal photoemission from one group on 12 channels and photoemission from seven groups on silicon. Between channels, a change in the insulator's conduction edge over the channel's valence edge was 0.68 eV off (root mean square), where 0.5 was allowed and predicting no change gives 0.70. A change of insulator was 0.69 eV off for electrons, against 0.64, and 0.87 for holes, against 0.92. Without silica, both were about twice as far off as predicting no change. Against internal photoemission, the conduction edges of insulators other than silica lay 0.5 eV too low on silicon, on average, and 0.5 eV too high on germanium. Barriers for holes were 0.7 eV too high on average, and Al₂O₃'s and HfO₂'s on silicon 0.9 to 2.3 eV too high. Nine of the alloy channels weren't compared, SiGe among them. The channel's gap, which the barrier for electrons subtracts, is unchecked, as are the density, the permittivity and the bonds.", "properties": {}}, "caveats": ["The potential feels no long-range field, and it sets where the ions near the interface end up, and so the interface's dipole. Melting eight pairs again in r²SCAN moved their mean barriers by up to 0.7 eV, and the standard errors leave that out.", "A stack has a gap if r²SCAN gives it over 0.3 eV at its one k-point. The others are averaged in, and the mean is unsound if they are the majority.", "By our own rule, a cell is partly crystallised if its cations' strongest Bragg peak is over half a perfect crystal's. Glassy ones have 0.15 to 0.4 of it, and some lie between.", "The hybrid's gaps of these glasses can miss those of real films by about 2 eV either way. Silica's is 9.9 eV against a measured 8.9 (Afanas'ev and Stesmans, 2000)."], "against_photoemission": "This very pair wasn't compared. In the check's ZrO₂ on Si, the insulator's conduction edge over the channel's valence edge is 0.57 eV below the median of 3 series of measurements (whose values span 1.0 eV), and the barrier for holes is 0.30 eV above the median of 3 series of measurements (whose values span 0.6 eV). This design may miss by another amount.", "this_stack": {"electron_barrier_ev": null, "hole_barrier_ev": null, "r2scan_gap_at_one_k_point_ev": 1.055}, "mean_of_all_stacks": {"electron_barrier_ev": null, "hole_barrier_ev": null, "percent_with_a_gap": 90.0}, "partly_crystallised": false, "strongest_bragg_peak_of_the_cations": 0.385, "mean_atom_of_the_channel_faces": {"bonds_to_insulator_anions": 2.0, "bonds_to_insulator_cations": 0.0, "bonds_along_the_face": 0.0, "share_with_under_four_bonds": 0.125}, "largest_force_left_ev_angstrom": 0.981, "quench_ps": 14.1, "structure_from_learned_potential": {"lattice_angstrom": [[10.99, 0.0, 0.0], [0.0, 10.99, 0.0], [0.0, 0.0, 30.593]], "sites_fractional": [["Si", 0.0383, 0.036, 0.4413], ["Si", 0.2628, 0.2121, 0.4557], ["Si", 0.9671, 0.4733, 0.4487], ["Si", 0.2848, 0.7588, 0.455], ["Si", 0.4802, 0.9765, 0.4472], ["Si", 0.7522, 0.2789, 0.4493], ["Si", 0.533, 0.5256, 0.4503], ["Si", 0.7446, 0.7259, 0.4399], ["Ge", 0.1367, 0.3671, 0.4144], ["Si", 0.3797, 0.118, 0.4017], ["Ge", 0.1288, 0.8609, 0.4092], ["Si", 0.3822, 0.6241, 0.4065], ["Ge", 0.6194, 0.3783, 0.4016], ["Si", 0.8735, 0.1355, 0.4077], ["Ge", 0.6286, 0.8758, 0.4041], ["Si", 0.8815, 0.6146, 0.3985], ["Si", 0.006, 0.2541, 0.3622], ["Ge", 0.2473, 0.9967, 0.3589], ["Si", 0.0011, 0.7499, 0.359], ["Ge", 0.2505, 0.4989, 0.3628], ["Si", 0.498, 0.2484, 0.3586], ["Ge", 0.7554, 0.0049, 0.3603], ["Si", 0.5003, 0.7494, 0.3593], ["Ge", 0.7481, 0.4976, 0.3556], ["Si", 0.1236, 0.1264, 0.3143], ["Si", 0.3764, 0.3736, 0.3143], ["Si", 0.1236, 0.6264, 0.3143], ["Si", 0.3764, 0.8736, 0.3143], ["Si", 0.6236, 0.1264, 0.3143], ["Si", 0.8764, 0.3736, 0.3143], ["Si", 0.6236, 0.6264, 0.3143], ["Si", 0.8764, 0.8736, 0.3143], ["Si", 0.9986, 0.0014, 0.2704], ["Si", 0.2514, 0.2486, 0.2704], ["Si", 0.9986, 0.5014, 0.2704], ["Si", 0.2514, 0.7486, 0.2704], ["Si", 0.4986, 0.0014, 0.2704], ["Si", 0.7514, 0.2486, 0.2704], ["Si", 0.4986, 0.5014, 0.2704], ["Si", 0.7514, 0.7486, 0.2704], ["Ge", 0.1236, 0.3736, 0.2255], ["Si", 0.3764, 0.1264, 0.2255], ["Ge", 0.1236, 0.8736, 0.2255], ["Si", 0.3764, 0.6264, 0.2255], ["Ge", 0.6236, 0.3736, 0.2255], ["Si", 0.8764, 0.1264, 0.2255], ["Ge", 0.6236, 0.8736, 0.2255], ["Si", 0.8764, 0.6264, 0.2255], ["Si", 0.9986, 0.2486, 0.1796], ["Ge", 0.2514, 0.0014, 0.1796], ["Si", 0.9986, 0.7486, 0.1796], ["Ge", 0.2514, 0.5014, 0.1796], ["Si", 0.4986, 0.2486, 0.1796], ["Ge", 0.7514, 0.0014, 0.1796], ["Si", 0.4986, 0.7486, 0.1796], ["Ge", 0.7514, 0.5014, 0.1796], ["Si", 0.1236, 0.1264, 0.1347], ["Si", 0.3764, 0.3736, 0.1347], ["Si", 0.1236, 0.6264, 0.1347], ["Si", 0.3764, 0.8736, 0.1347], ["Si", 0.6236, 0.1264, 0.1347], ["Si", 0.8764, 0.3736, 0.1347], ["Si", 0.6236, 0.6264, 0.1347], ["Si", 0.8764, 0.8736, 0.1347], ["Si", 0.9957, 0.0034, 0.0888], ["Si", 0.2491, 0.2546, 0.0886], ["Si", 0.0003, 0.5029, 0.0894], ["Si", 0.2437, 0.7556, 0.0893], ["Si", 0.4974, 0.0061, 0.09], ["Si", 0.7559, 0.2431, 0.0892], ["Si", 0.4925, 0.5057, 0.0919], ["Si", 0.7462, 0.755, 0.0925], ["Ge", 0.1076, 0.3648, 0.0409], ["Si", 0.3835, 0.1362, 0.0438], ["Ge", 0.1023, 0.8633, 0.0416], ["Si", 0.3657, 0.6272, 0.0458], ["Ge", 0.615, 0.3682, 0.0509], ["Si", 0.88, 0.1271, 0.0391], ["Ge", 0.6265, 0.8837, 0.046], ["Si", 0.8845, 0.6472, 0.0493], ["Si", 0.0129, 0.2183, 0.9787], ["Ge", 0.224, 0.0262, 0.0059], ["Si", 0.9689, 0.7248, 0.9798], ["Ge", 0.26, 0.4828, 0.9959], ["Si", 0.4901, 0.2808, 0.9952], ["Ge", 0.8018, 0.9325, 0.9967], ["Si", 0.5101, 0.7383, 0.0056], ["Ge", 0.7339, 0.5218, 0.0154], ["O", 0.3771, 0.8741, 0.4571], ["Zr", 0.297, 0.7336, 0.5693], ["O", 0.5364, 0.5378, 0.91], ["O", 0.0417, 0.8104, 0.9432], ["O", 0.8954, 0.5156, 0.7185], ["O", 0.3926, 0.494, 0.7525], ["O", 0.2658, 0.5406, 0.9415], ["O", 0.6627, 0.2452, 0.4885], ["O", 0.0689, 0.4088, 0.6674], ["O", 0.4062, 0.1132, 0.5878], ["O", 0.8801, 0.6562, 0.8013], ["O", 0.3814, 0.3746, 0.9862], ["O", 0.4074, 0.6826, 0.8041], ["Zr", 0.9313, 0.5057, 0.9266], ["O", 0.2767, 0.9723, 0.8603], ["Zr", 0.7594, 0.5351, 0.6707], ["O", 0.339, 0.275, 0.7403], ["O", 0.4554, 0.6479, 0.5713], ["Zr", 0.6836, 0.3774, 0.7938], ["O", 0.5926, 0.2809, 0.7482], ["O", 0.3224, 0.7465, 0.8792], ["O", 0.5027, 0.338, 0.5688], ["O", 0.0802, 0.8466, 0.6351], ["O", 0.4877, 0.7738, 0.9534], ["Zr", 0.6672, 0.6904, 0.9279], ["Zr", 0.2949, 0.8207, 0.8124], ["Zr", 0.5263, 0.1829, 0.5277], ["O", 0.1859, 0.6159, 0.593], ["O", 0.146, 0.1536, 0.982], ["O", 0.9246, 0.8916, 0.7669], ["O", 0.4247, 0.9494, 0.7936], ["Zr", 0.2402, 0.4268, 0.7845], ["Ta", 0.0406, 0.9232, 0.5794], ["O", 0.4833, 0.801, 0.724], ["O", 0.647, 0.493, 0.6216], ["Ta", 0.885, 0.6557, 0.5279], ["O", 0.2062, 0.9082, 0.5605], ["O", 0.5724, 0.2716, 0.951], ["Zr", 0.5181, 0.642, 0.7545], ["O", 0.8694, 0.9264, 0.6155], ["Zr", 0.2002, 0.1505, 0.7249], ["O", 0.9332, 0.0263, 0.546], ["Zr", 0.3892, 0.2815, 0.6169], ["O", 0.2993, 0.4526, 0.845], ["Ta", 0.4666, 0.3723, 0.7133], ["O", 0.0115, 0.62, 0.884], ["O", 0.9135, 0.2262, 0.6024], ["O", 0.3764, 0.4269, 0.6621], ["Zr", 0.3863, 0.9006, 0.912], ["O", 0.6181, 0.7786, 0.8716], ["Zr", 0.3603, 0.5686, 0.8892], ["O", 0.5188, 0.0093, 0.8953], ["Zr", 0.9502, 0.3509, 0.7283], ["O", 0.2056, 0.7973, 0.755], ["O", 0.5942, 0.5027, 0.7138], ["Zr", 0.5728, 0.5167, 0.5635], ["O", 0.2971, 0.9652, 0.9595], ["O", 0.1258, 0.5568, 0.7756], ["O", 0.114, 0.3054, 0.7612], ["O", 0.7308, 0.0967, 0.647], ["Ta", 0.5582, 0.9198, 0.7603], ["O", 0.1214, 0.2123, 0.868], ["O", 0.7854, 0.3237, 0.6883], ["O", 0.9847, 0.5525, 0.4947], ["Zr", 0.2051, 0.8017, 0.6869], ["Zr", 0.6525, 0.386, 0.9077], ["O", 0.7213, 0.898, 0.9434], ["Ta", 0.7362, 0.6873, 0.8291], ["O", 0.3269, 0.8345, 0.6283], ["O", 0.0405, 0.1843, 0.6934], ["O", 0.6095, 0.33, 0.849], ["O", 0.8845, 0.619, 0.6266], ["O", 0.3556, 0.2283, 0.4955], ["Zr", 0.2068, 0.5078, 0.6437], ["O", 0.6898, 0.9877, 0.8053], ["O", 0.0253, 0.742, 0.704], ["Zr", 0.9302, 0.2058, 0.8873], ["O", 0.6388, 0.631, 0.454], ["Zr", 0.2814, 0.0115, 0.6222], ["O", 0.0268, 0.5859, 0.9773], ["O", 0.8377, 0.3634, 0.8888], ["O", 0.5298, 0.2524, 0.6683], ["O", 0.2477, 0.9853, 0.691], ["O", 0.8615, 0.3747, 0.4626], ["Ta", 0.6833, 0.1829, 0.695], ["O", 0.6766, 0.1155, 0.5615], ["O", 0.0126, 0.3398, 0.9456], ["O", 0.2206, 0.3508, 0.6006], ["O", 0.141, 0.1202, 0.4649], ["O", 0.6218, 0.6375, 0.9944], ["Ta", 0.8492, 0.0283, 0.7845], ["O", 0.5226, 0.0286, 0.4933], ["Ta", 0.0019, 0.7936, 0.8818], ["O", 0.9307, 0.1313, 0.9461], ["O", 0.5112, 0.4801, 0.4986], ["O", 0.1042, 0.7903, 0.8299], ["O", 0.9839, 0.7675, 0.5559], ["O", 0.179, 0.0557, 0.7815], ["Zr", 0.0332, 0.7115, 0.7688], ["O", 0.7747, 0.1184, 0.8766], ["O", 0.7487, 0.714, 0.6873], ["O", 0.035, 0.972, 0.8794], ["Zr", 0.0812, 0.2473, 0.6321], ["O", 0.5897, 0.0435, 0.7208], ["O", 0.8512, 0.3394, 0.785], ["Zr", 0.8961, 0.7722, 0.6566], ["O", 0.1105, 0.0742, 0.6059], ["O", 0.7438, 0.5816, 0.5439], ["Ta", 0.8182, 0.0885, 0.5911], ["O", 0.8238, 0.7597, 0.4847], ["O", 0.7612, 0.4731, 0.9595], ["Ta", 0.1366, 0.064, 0.8419], ["O", 0.9598, 0.1127, 0.8195], ["O", 0.7517, 0.582, 0.8799], ["O", 0.6404, 0.5557, 0.801], ["O", 0.265, 0.1863, 0.6573], ["O", 0.2568, 0.7123, 0.5032], ["O", 0.2621, 0.633, 0.6844], ["O", 0.8153, 0.1242, 0.7361], ["Zr", 0.6865, 0.9669, 0.8827], ["O", 0.8407, 0.8255, 0.8614], ["O", 0.8479, 0.6907, 0.9468], ["O", 0.648, 0.7727, 0.7808]]}, "structure_after_r2scan": {"lattice_angstrom": [[10.99, 0.0, 0.0], [0.0, 10.99, 0.0], [0.0, 0.0, 30.593]], "sites_fractional": [["Si", 0.062, 0.0367, 0.4337], ["Si", 0.2667, 0.2203, 0.4533], ["Si", 0.9728, 0.4765, 0.4465], ["Si", 0.296, 0.7549, 0.4587], ["Si", 0.4798, 0.981, 0.4505], ["Si", 0.7737, 0.2715, 0.4439], ["Si", 0.5454, 0.5045, 0.4538], ["Si", 0.7377, 0.7191, 0.442], ["Ge", 0.1399, 0.3719, 0.413], ["Si", 0.3871, 0.1205, 0.4024], ["Ge", 0.1262, 0.8402, 0.4152], ["Si", 0.392, 0.6153, 0.4114], ["Ge", 0.6291, 0.3706, 0.4009], ["Si", 0.8875, 0.1281, 0.4041], ["Ge", 0.6271, 0.8753, 0.4074], ["Si", 0.8777, 0.6158, 0.399], ["Si", 0.0098, 0.2578, 0.3603], ["Ge", 0.2535, 0.0063, 0.3585], ["Si", 0.9996, 0.7482, 0.359], ["Ge", 0.2561, 0.5035, 0.3627], ["Si", 0.5004, 0.2491, 0.3576], ["Ge", 0.7543, 0.0012, 0.3604], ["Si", 0.5006, 0.7473, 0.3613], ["Ge", 0.7483, 0.4984, 0.3549], ["Si", 0.1236, 0.1264, 0.3143], ["Si", 0.3764, 0.3736, 0.3143], ["Si", 0.1236, 0.6264, 0.3143], ["Si", 0.3764, 0.8736, 0.3143], ["Si", 0.6236, 0.1264, 0.3143], ["Si", 0.8764, 0.3736, 0.3143], ["Si", 0.6236, 0.6264, 0.3143], ["Si", 0.8764, 0.8736, 0.3143], ["Si", 0.9986, 0.0014, 0.2704], ["Si", 0.2514, 0.2486, 0.2704], ["Si", 0.9986, 0.5014, 0.2704], ["Si", 0.2514, 0.7486, 0.2704], ["Si", 0.4986, 0.0014, 0.2704], ["Si", 0.7514, 0.2486, 0.2704], ["Si", 0.4986, 0.5014, 0.2704], ["Si", 0.7514, 0.7486, 0.2704], ["Ge", 0.1236, 0.3736, 0.2255], ["Si", 0.3764, 0.1264, 0.2255], ["Ge", 0.1236, 0.8736, 0.2255], ["Si", 0.3764, 0.6264, 0.2255], ["Ge", 0.6236, 0.3736, 0.2255], ["Si", 0.8764, 0.1264, 0.2255], ["Ge", 0.6236, 0.8736, 0.2255], ["Si", 0.8764, 0.6264, 0.2255], ["Si", 0.9986, 0.2486, 0.1796], ["Ge", 0.2514, 0.0014, 0.1796], ["Si", 0.9986, 0.7486, 0.1796], ["Ge", 0.2514, 0.5014, 0.1796], ["Si", 0.4986, 0.2486, 0.1796], ["Ge", 0.7514, 0.0014, 0.1796], ["Si", 0.4986, 0.7486, 0.1796], ["Ge", 0.7514, 0.5014, 0.1796], ["Si", 0.1236, 0.1264, 0.1347], ["Si", 0.3764, 0.3736, 0.1347], ["Si", 0.1236, 0.6264, 0.1347], ["Si", 0.3764, 0.8736, 0.1347], ["Si", 0.6236, 0.1264, 0.1347], ["Si", 0.8764, 0.3736, 0.1347], ["Si", 0.6236, 0.6264, 0.1347], ["Si", 0.8764, 0.8736, 0.1347], ["Si", 0.9942, 0.0017, 0.0887], ["Si", 0.2451, 0.2531, 0.0863], ["Si", 0.9932, 0.5054, 0.0894], ["Si", 0.2439, 0.7551, 0.0898], ["Si", 0.495, 0.0084, 0.0898], ["Si", 0.7546, 0.2439, 0.0892], ["Si", 0.4941, 0.5043, 0.0924], ["Si", 0.7422, 0.7563, 0.0938], ["Ge", 0.1139, 0.3919, 0.0351], ["Si", 0.3822, 0.1374, 0.0421], ["Ge", 0.1033, 0.8612, 0.0421], ["Si", 0.3697, 0.6292, 0.047], ["Ge", 0.6135, 0.3669, 0.0507], ["Si", 0.8678, 0.1177, 0.0389], ["Ge", 0.6255, 0.8855, 0.0469], ["Si", 0.8789, 0.6486, 0.0505], ["Si", 0.9885, 0.1955, 0.9785], ["Ge", 0.2211, 0.0241, 0.0083], ["Si", 0.98, 0.7337, 0.9877], ["Ge", 0.2731, 0.495, 0.9943], ["Si", 0.4913, 0.2833, 0.9949], ["Ge", 0.8106, 0.9238, 0.0025], ["Si", 0.5141, 0.7385, 0.0076], ["Ge", 0.7314, 0.5217, 0.0182], ["O", 0.3811, 0.8758, 0.4635], ["Zr", 0.2951, 0.7141, 0.5736], ["O", 0.5225, 0.5179, 0.9073], ["O", 0.0476, 0.8111, 0.9457], ["O", 0.8593, 0.4833, 0.7324], ["O", 0.381, 0.4691, 0.7562], ["O", 0.2644, 0.5421, 0.9396], ["O", 0.6899, 0.2316, 0.4841], ["O", 0.0636, 0.3907, 0.6759], ["O", 0.3933, 0.0844, 0.5988], ["O", 0.8727, 0.6278, 0.8079], ["O", 0.3798, 0.3736, 0.985], ["O", 0.3884, 0.6523, 0.8137], ["Zr", 0.9396, 0.506, 0.9381], ["O", 0.2739, 0.9663, 0.8648], ["Zr", 0.7508, 0.5338, 0.6799], ["O", 0.3415, 0.2452, 0.747], ["O", 0.4579, 0.6297, 0.5725], ["Zr", 0.7025, 0.3699, 0.7895], ["O", 0.5939, 0.2555, 0.7538], ["O", 0.3219, 0.7467, 0.8837], ["O", 0.4986, 0.3259, 0.5751], ["O", 0.0713, 0.8314, 0.6411], ["O", 0.4918, 0.7765, 0.9558], ["Zr", 0.6783, 0.7074, 0.9316], ["Zr", 0.2859, 0.8097, 0.8178], ["Zr", 0.5389, 0.218, 0.5188], ["O", 0.1903, 0.5901, 0.5969], ["O", 0.1227, 0.1364, 0.9836], ["O", 0.9168, 0.8629, 0.779], ["O", 0.4249, 0.9239, 0.7988], ["Zr", 0.2314, 0.4056, 0.7891], ["Ta", 0.0282, 0.9087, 0.5844], ["O", 0.4672, 0.7669, 0.7303], ["O", 0.6408, 0.4877, 0.6295], ["Ta", 0.8824, 0.6485, 0.5266], ["O", 0.195, 0.8851, 0.5674], ["O", 0.5767, 0.2761, 0.951], ["Zr", 0.5025, 0.6142, 0.7636], ["O", 0.8629, 0.9151, 0.619], ["Zr", 0.1989, 0.1235, 0.7306], ["O", 0.9265, 0.0146, 0.5502], ["Zr", 0.3883, 0.2519, 0.622], ["O", 0.2843, 0.4329, 0.8489], ["Ta", 0.4626, 0.3433, 0.7196], ["O", 0.0133, 0.6049, 0.8905], ["O", 0.9082, 0.2143, 0.6082], ["O", 0.3713, 0.399, 0.6684], ["Zr", 0.3869, 0.8996, 0.9151], ["O", 0.6094, 0.7753, 0.8724], ["Zr", 0.358, 0.5633, 0.8855], ["O", 0.5174, 0.0128, 0.8967], ["Zr", 0.9587, 0.3311, 0.7353], ["O", 0.2, 0.7657, 0.761], ["O", 0.5912, 0.4773, 0.7246], ["Zr", 0.5791, 0.5023, 0.5701], ["O", 0.2958, 0.964, 0.9617], ["O", 0.1009, 0.52, 0.7759], ["O", 0.1176, 0.2731, 0.7674], ["O", 0.722, 0.0813, 0.6489], ["Ta", 0.5511, 0.8923, 0.7625], ["O", 0.1092, 0.2094, 0.8676], ["O", 0.7941, 0.2813, 0.7013], ["O", 0.9892, 0.552, 0.4933], ["Zr", 0.1962, 0.7755, 0.693], ["Zr", 0.6586, 0.3945, 0.9083], ["O", 0.7204, 0.8907, 0.9392], ["Ta", 0.7283, 0.6721, 0.8325], ["O", 0.3178, 0.8066, 0.6341], ["O", 0.0349, 0.1625, 0.7005], ["O", 0.6547, 0.3182, 0.849], ["O", 0.8853, 0.6025, 0.6404], ["O", 0.3577, 0.2477, 0.4931], ["Zr", 0.205, 0.4827, 0.6486], ["O", 0.6742, 0.9552, 0.8067], ["O", 0.0148, 0.7267, 0.7115], ["Zr", 0.9197, 0.2181, 0.8687], ["O", 0.6405, 0.6194, 0.4609], ["Zr", 0.2694, 0.9849, 0.6291], ["O", 0.0442, 0.595, 0.9833], ["O", 0.8636, 0.3737, 0.895], ["O", 0.5286, 0.2319, 0.6734], ["O", 0.2396, 0.9571, 0.6974], ["O", 0.8729, 0.373, 0.4603], ["Ta", 0.679, 0.1523, 0.7009], ["O", 0.6757, 0.1368, 0.5624], ["O", 0.0105, 0.3476, 0.9805], ["O", 0.2144, 0.3231, 0.6076], ["O", 0.1523, 0.1189, 0.4634], ["O", 0.6258, 0.6396, 0.9945], ["Ta", 0.8446, 0.005, 0.7937], ["O", 0.5186, 0.0493, 0.4946], ["Ta", 0.9966, 0.7769, 0.8878], ["O", 0.9258, 0.1617, 0.9322], ["O", 0.5408, 0.4362, 0.5013], ["O", 0.1025, 0.7614, 0.836], ["O", 0.9734, 0.7491, 0.5614], ["O", 0.1946, 0.0195, 0.7864], ["Zr", 0.0262, 0.6891, 0.7761], ["O", 0.7972, 0.0817, 0.8562], ["O", 0.7406, 0.7094, 0.694], ["O", 0.0285, 0.9547, 0.8751], ["Zr", 0.0749, 0.2253, 0.6393], ["O", 0.5738, 0.0144, 0.7215], ["O", 0.8692, 0.3083, 0.7973], ["Zr", 0.8909, 0.7654, 0.6631], ["O", 0.101, 0.0566, 0.6115], ["O", 0.7516, 0.5689, 0.5494], ["Ta", 0.808, 0.0844, 0.5929], ["O", 0.8173, 0.7585, 0.4864], ["O", 0.7633, 0.4692, 0.963], ["Ta", 0.1345, 0.0546, 0.8441], ["O", 0.9816, 0.1006, 0.8099], ["O", 0.7392, 0.5789, 0.8866], ["O", 0.6312, 0.5348, 0.8093], ["O", 0.2569, 0.1636, 0.6653], ["O", 0.2638, 0.7049, 0.5064], ["O", 0.2517, 0.6066, 0.6902], ["O", 0.7988, 0.0748, 0.7414], ["Zr", 0.6759, 0.957, 0.8802], ["O", 0.8336, 0.8018, 0.8665], ["O", 0.861, 0.6897, 0.951], ["O", 0.6405, 0.7432, 0.7824]]}, "definitions": "The barrier for holes is the channel's valence edge less the insulator's, and that for electrons is the insulator's conduction edge less the channel's. By our own rule, the glass's valence edge passes over one filled level for every 20 anions, which in oxides usually puts it 0.2 to 0.7 eV under the highest, and with nitrogen can put it further. Its conduction edge passes over up to as many empty levels that are spread over fewer than ten atoms.", "notes_on_the_results": {"why_null": "On silicon, melts by this potential put the conduction edges of Al₂O₃, AlN and ZrO₂ 0.9 to 1.7 eV below those from internal photoemission. Si₃Ge wasn't compared, but its faces are mostly silicon, so its barriers are left null too where the cations are mostly Al or mostly Zr."}, "run_times": ["r²SCAN and HSE06 on the channel's crystal in our DFT code (8 atoms): 120 s on 16 vCPUs (Intel Xeon).", "melt, quench and vibrations of the glass with PET-MAD, 6 runs (104 atoms): 2,234 to 3,612 s each on 4 vCPUs (AMD EPYC).", "r²SCAN relaxation of the glass in our DFT code, 6 runs (104 atoms): 154 to 640 s each on 16 vCPUs (AMD EPYC, Intel Xeon).", "levels of the glass in our DFT code, once with HSE06 and twice with dielectric-dependent PBE0, 6 runs (104 atoms): 223 to 588 s each on 16 vCPUs (AMD EPYC, Intel Xeon).", "melt and quench of the insulator on the channel with PET-MAD, 10 runs (211 atoms): 660 to 1,141 s each on 16 vCPUs (AMD EPYC, Intel Xeon).", "r²SCAN relaxation of the stack in our DFT code, 10 runs (211 atoms): 143 to 467 s each on 16 vCPUs (Intel Xeon)."]}